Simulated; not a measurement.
{"formula": "Li3GdP2", "space_group": "P-3m1", "property": "magnetic ground state among collinear orders", "method": {"name": "r²SCAN", "program": "dft", "known_error": "On compounds whose moments are Gd's in our tests, it told rightly whether a magnet has a net moment or is an antiferromagnet in 74 of 88, and gave a net moment to 14 of the 68 antiferromagnets. Its competing phases and elements may have used any of our builds. Put on one zero, their energies agreed within 0.13 meV per atom in nine of ten, but about one magnetic run in fifty ended in another state."}, "notes": ["The moments are spins alone, and a site's is that within a sphere whose radius is about 0.4 of its atom's shortest bond."], "caution": "Some of these results are doubtful; see the notes after them.", "structure": {"cell": {"a": 4.127, "c": 6.664}, "sites": [["Li", "1a", 0, 0, 0], ["Li", "2d", "1/3", "2/3", 0.1445], ["Gd", "1b", 0, 0, 0.5], ["P", "2d", "1/3", "2/3", 0.7541]], "relaxed_in": "r²SCAN", "starting_structure": "a calculated one, made by putting other elements into a structure from the Materials Project or the Crystallography Open Database and relaxing it with the learned potential PET-OMat"}, "values": {"magnetic_order": "antiferromagnetic", "kind_of_order_is_decided_in_this_method": false, "net_moment_μB_per_formula_unit": 0.0, "site_moments_μB": {"Gd": [7.01, -7.01], "P": [0.04, -0.04]}, "list_of_orders": [{"order": "the ground state's order (spins opposed in none of the Gd–Gd pairs at 4.13 Å, all at 6.66 Å and none at 7.15 Å)", "energy_meV_per_magnetic_atom": -0.5}, {"order": "parallel spins", "energy_meV_per_magnetic_atom": 0}, {"order": "spins opposed in 2/3 of the Gd–Gd pairs at 4.13 Å, none at 6.66 Å and 2/3 at 7.15 Å", "energy_meV_per_magnetic_atom": 0.1}, {"order": "spins opposed in 2/3 of the Gd–Gd pairs at 4.13 Å, all at 6.66 Å and 2/3 at 7.15 Å", "energy_meV_per_magnetic_atom": 0.4}]}, "ground_state": {"method": "r²SCAN", "program": "dft", "energy_above_hull_meV_per_atom": 0}, "notes_on_the_results": {"notes": ["By their coarse meshes of k-points, the list's energies can be several meV off.", "The magnetic order is undecided, since the lowest states are too close to rank with confidence. One of them has a net moment of 7.0 μB per formula unit, and the values are for another. Spins are parallel out to 4.13 Å, and opposed in all of the Gd–Gd pairs at 6.66 Å and in none at 7.15 Å. The spins form alternating (001) layers, 6.7 Å apart.", "This is the lowest state found from six collinear starts. The list's distances and energies, per Gd, are from rougher runs with fewer k-points, on the structure relaxed from parallel spins. With the full k-points, and relaxed only where that promised a gain, this state lies 0.5 meV per Gd below parallel spins. Relaxing this order promised next to no gain, so its structure is the one to which the parallel start relaxed. The gap depends on the order: in r²SCAN and on the same k-points, another state, with a net moment of 7.0 μB per formula unit, has a gap that is 0.32 eV narrower. In the rougher runs, an opposed order at +0.6 meV per Gd has a gap in r²SCAN that is 0.43 eV wider than parallel spins'. The list leaves out further states, from +0.5 up.", "At its size, the gap in r²SCAN is typically 20 to 40% too narrow, by our tests, and can be under half the real one."]}}